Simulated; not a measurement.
{"formula": "BiRu2O6", "space_group": "P-31m", "property": "band gap", "method": {"name": "HSE06, without phonons or spin–orbit coupling", "program": "dft", "known_error": "In our one test on a magnet of a 4d or 5d metal HSE06's gap was about 2 eV wider than the measured one, and in 44 magnetic insulators of 3d metals it missed by 0.7 eV on average."}, "notes": ["Whether the gap is direct is judged in the zone of the magnetic cell, which is twice as large as the crystal's primitive cell and folds its bands.", "Spin–orbit coupling, which is left out, may narrow or close this gap.", "In our tests on 266 insulators with bismuth, it took 0.45 eV off the gap in the median, and up to 1.7.", "HSE06 with spin–orbit coupling isn't set up here for magnets.", "The remaining notes are on the crystal's structure and ground state.", "The ground state's two gaps alone don't show whether spin–orbit coupling has inverted the bands.", "The magnetic orders were compared without spin–orbit coupling, which is strong on Ru, and can change which is lowest.", "r²SCAN can choose the wrong magnetic order, or give one to a crystal that really has none."], "caution": "Some of these results are doubtful; see the notes after them.", "structure": {"cell": {"a": 5.198, "c": 4.924}, "sites": [["Bi", "1a", 0, 0, 0], ["Ru", "2d", "1/3", "2/3", 0.5], ["O", "6k", 0.3643, 0, 0.2838]], "relaxed_in": "r²SCAN", "starting_structure": "a calculated one from the Alexandria database"}, "values": {"band_gap_eV": 0.63, "gap_type": "indirect", "least_direct_gap_eV": 0.69, "band_gap_with_spin_orbit_eV": null}, "ground_state": {"method": "r²SCAN", "program": "dft", "energy_above_hull_meV_per_atom": 28, "band_gap_eV": 0.2, "band_gap_with_spin_orbit_eV": 0.12, "magnetic_order": "antiferromagnetic"}, "notes_on_the_results": {"notes": ["HSE06's state is the lower of two that were found with the d or f orbitals filled differently, by 8 meV per atom.", "HSE06 can hold up moments and open a false gap in a compound of a 4d or 5d metal that is really a metal, as many ruthenates and molybdates are."]}, "run_times": {"this_property": ["HSE06 single point with band energies (18 atoms, 48 k-points, bands at 7 k-points, spin-polarised): 60 s on 16 vCPUs (AMD EPYC).", "PBEsol+U single point, 3 runs (18 atoms, 12 k-points, spin-polarised): 9 to 27 s each on 4 vCPUs (AMD EPYC), summing to 52 s.", "PBEsol+U search for the lowest filling of the orbitals (18 atoms, 12 k-points, spin-polarised, light settings): 3.7 min on 4 vCPUs (AMD EPYC).", "PBEsol+U single point, 4 runs (18 atoms, 12 k-points, spin-polarised): 7 to 12 s each on 4 vCPUs (AMD EPYC), summing to 37 s.", "HSE06 single point with band energies, 3 runs (18 atoms, 48 k-points, spin-polarised): from 4.1 min (bands at 7 k-points) to 8.5 min (bands at 21 k-points) on 16 vCPUs (AMD EPYC), summing to 20 min.", "Together these used 5.9 vCPU-hours."]}}